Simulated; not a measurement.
{"material": "amorphous Nb₅₅Si₃₈Bi₇ oxide", "family": "optical oxide films and glasses", "design": {"base": "Nb", "second": "Bi", "second_percent": 7, "third": "Si", "third_percent": 38, "fourth": null, "fourth_percent": 0}, "nominal_atomic_percent": {"Bi": 2.16, "Nb": 16.98, "O": 69.14, "Si": 11.73}, "method": "One cell of this glass, which learned potentials quenched from the melt and DFT then relaxed. One cell's values scatter about the glass's. Springs kept the hot anions from pairing. So fast a quench leaves more disorder than a real glass has, and the composition may really crystallise or unmix. VASP then calculated the cells in r²SCAN+rVV10 at one k-point, without spin. A cell counts as relaxed if no force is over 0.15 eV/Å. A learned potential proposes how the ions follow a strain or a field, and directions in which it slides are pinned. That can leave one cell's modulus a fifth too high. The moduli are Voigt's averages, an upper bound. Neighbours are counted within 1.32 times the cation's usual distance to its three nearest anions, and their means are over the cations. The mean bond length averages each kind of bond's median. The formation energy is from the elements' crystals and molecules, whose runs had their own cutoff and k-meshes, with no correction. The electrons' responses are plain r²SCAN's. The spectrum is of independent electrons on a finer mesh, with the empty bands raised by HSE06's shift. Tauc's line is fitted where α is 30,000 to 200,000 per cm, and no gap is given where it ends well below the cells' lowest transitions. The index is at 633 nm, from ε∞ in a finite field, with that spectrum's dispersion.", "check_against_measurements": {"summary": "Against measurements on dense films and bulk glasses of oxides and oxynitrides, this method's mean error, and its root-mean-square error in a change, were: density 1% low and 5% (45 cases); Young's modulus 18% low and 21% (29 cases); index 1% high and 3% (34 cases); dielectric constant κ 3% low and 37% (76 cases); Tauc gap 13% low and 23% (31 cases, and 1 with no value). Over amorphous materials of all sorts, they were 1% high and 2% for 50 bond lengths, and 1% high and 13% for 53 coordination numbers. No formation energy or thermal conductivity was compared.", "properties": {"density": {"bar": "met", "least_change_taken_as_resolved": "12%"}, "Young's modulus": {"bar": "missed, with an error in a change of 21% (23% among films), against a bar of 11% and 64% for predicting no change", "least_change_taken_as_resolved": "26%"}, "refractive index": {"bar": "missed, with an error in a change of 4.1% among films, against a bar of 3.5% and 19% for predicting no change", "least_change_taken_as_resolved": "7%"}, "dielectric constant κ": {"bar": "missed, with an error in a change of 37% (45% among films), against a bar of 15% and 90% for predicting no change", "least_change_taken_as_resolved": "57%"}, "Tauc gap": {"bar": "missed, with an error in a change of 23%, against a bar of 9% and 39% for predicting no change", "least_change_taken_as_resolved": "26%"}, "mean bond length": {"bar": "missed, with an error in a change of 2.7% among films, against a bar of 2% and 22% for predicting no change", "least_change_taken_as_resolved": "4%"}, "mean coordination number": {"bar": "missed, with an error in a change of 13% (15% among films), against a bar of 10% and 69% for predicting no change", "least_change_taken_as_resolved": "17%"}}}, "atoms_in_the_cell": {"Bi": 2, "Nb": 18, "O": 72, "Si": 12}, "density_g_per_cm3": 3.932, "youngs_modulus_gpa": 61.581, "mean_coordination": 4.875, "mean_bond_length_angstrom": 1.864, "formation_energy_ev_per_atom": -2.815, "bulk_modulus_gpa": 33.782, "shear_modulus_gpa": 25.741, "hse06_gap_between_levels_at_gamma_ev": 4.29, "failures": ["It gave no response to a field. The electrons didn't reach self-consistency."], "structure_from_the_learned_potential": {"cubic_cell_side_angstrom": 11.796, "positions_angstrom": {"Bi": [[3.105, 1.746, 4.996], [8.931, 3.891, 8.283]], "Nb": [[1.598, 7.132, 8.507], [3.145, 10.934, 10.677], [6.519, 10.688, 0.005], [5.278, 7.271, 2.918], [0.58, 1.846, 10.122], [7.991, 8.324, 10.188], [10.414, 4.628, 4.763], [9.799, 9.225, 0.823], [9.023, 1.006, 11.646], [4.056, 4.299, 7.424], [10.059, 7.749, 6.963], [6.829, 6.716, 7.412], [3.322, 7.089, 5.861], [8.856, 10.991, 8.678], [3.368, 4.143, 11.072], [2.869, 10.418, 7.213], [0.642, 3.766, 7.071], [3.929, 10.791, 2.209]], "O": [[8.853, 0.814, 9.519], [0.967, 5.128, 8.142], [4.176, 2.866, 0.068], [2.024, 8.881, 8.488], [7.117, 0.597, 11.411], [1.482, 6.712, 10.381], [7.455, 10.22, 9.837], [3.653, 9.04, 6.259], [8.201, 11.304, 6.968], [3.462, 11.773, 0.516], [9.027, 8.822, 8.528], [7.628, 9.113, 0.286], [8.59, 6.046, 7.83], [6.57, 10.073, 5.394], [10.015, 7.551, 1.766], [8.358, 11.734, 4.288], [1.59, 7.232, 6.219], [6.639, 4.605, 0.393], [0.472, 4.503, 5.325], [10.378, 3.961, 6.848], [8.571, 2.874, 0.016], [3.336, 0.168, 6.322], [8.909, 0.825, 1.752], [1.596, 7.62, 1.123], [10.569, 9.434, 6.214], [3.353, 6.469, 7.897], [7.799, 3.637, 2.5], [4.694, 5.561, 10.783], [2.123, 10.05, 2.068], [9.125, 5.257, 0.88], [10.393, 6.474, 5.688], [6.829, 8.141, 3.659], [5.447, 6.897, 1.089], [1.042, 1.531, 4.745], [11.639, 9.588, 0.806], [2.078, 9.55, 11.264], [9.28, 10.135, 2.423], [7.7, 2.863, 7.007], [5.032, 2.762, 6.837], [3.7, 5.17, 5.787], [11.62, 5.812, 0.523], [10.692, 5.278, 3.004], [3.719, 7.019, 3.96], [6.17, 5.573, 3.42], [0.067, 2.363, 8.4], [8.051, 7.937, 6.127], [5.831, 5.171, 7.708], [6.518, 7.89, 8.699], [6.382, 3.271, 4.684], [10.457, 2.678, 4.51], [5.696, 7.474, 5.933], [10.824, 0.374, 5.974], [8.46, 4.844, 4.734], [2.404, 5.212, 0.577], [2.412, 3.091, 6.821], [11.43, 7.423, 8.132], [4.955, 10.136, 10.989], [1.76, 0.393, 10.108], [1.488, 3.227, 10.809], [9.664, 8.108, 10.955], [5.822, 11.101, 1.668], [10.738, 10.994, 8.312], [6.396, 0.893, 5.737], [9.516, 10.911, 11.572], [3.734, 0.075, 3.597], [3.721, 10.917, 8.824], [1.047, 10.646, 6.734], [3.478, 3.886, 9.122], [10.823, 0.304, 3.406], [7.149, 6.738, 10.835], [4.563, 9.043, 2.601], [10.891, 1.533, 11.182]], "Si": [[8.038, 4.067, 0.959], [7.192, 4.379, 3.816], [11.257, 10.826, 6.77], [10.385, 5.987, 1.553], [9.325, 11.653, 2.984], [11.264, 1.253, 4.652], [6.819, 8.493, 5.221], [5.973, 5.963, 11.644], [6.45, 2.477, 6.086], [1.398, 9.196, 0.937], [7.398, 11.455, 5.544], [1.32, 6.323, 0.185]]}}, "structure_relaxed_by_dft": {"cubic_cell_side_angstrom": 11.476, "positions_angstrom": {"Bi": [[2.937, 1.961, 4.733], [8.774, 3.38, 8.391]], "Nb": [[1.813, 7.071, 8.368], [2.949, 10.447, 10.02], [6.159, 10.266, 11.199], [5.031, 7.154, 2.649], [0.466, 1.719, 10.157], [7.8, 8.027, 9.659], [10.14, 4.448, 4.738], [9.405, 8.855, 0.739], [8.559, 1.031, 11.302], [4.015, 4.405, 7.895], [9.932, 7.58, 6.839], [6.819, 6.475, 7.165], [3.418, 6.73, 5.703], [8.726, 10.851, 8.623], [3.264, 3.728, 11.077], [3.058, 10.217, 6.785], [0.662, 3.661, 7.074], [3.771, 10.715, 1.956]], "O": [[8.716, 1.249, 9.151], [1.737, 4.879, 8.022], [4.263, 2.754, 0.58], [2.376, 8.84, 8.515], [6.728, 0.563, 10.837], [1.599, 6.591, 10.206], [7.113, 9.888, 9.337], [3.757, 8.706, 5.988], [8.001, 11.128, 6.909], [3.426, 11.392, 0.128], [9.0, 8.825, 8.28], [7.359, 8.758, 0.069], [8.567, 6.343, 7.936], [6.347, 9.757, 5.382], [9.808, 7.359, 1.784], [7.994, 11.453, 4.237], [1.723, 7.029, 6.261], [6.316, 4.557, 0.399], [0.56, 4.343, 5.314], [10.103, 3.793, 6.767], [8.233, 2.917, 11.35], [3.382, 0.097, 5.642], [8.333, 0.794, 1.664], [1.401, 7.52, 1.277], [10.407, 9.241, 6.015], [3.668, 6.501, 7.859], [7.495, 3.457, 2.467], [4.465, 5.176, 10.181], [1.94, 10.061, 2.023], [8.814, 5.168, 0.936], [10.26, 6.28, 5.607], [6.594, 8.032, 3.389], [5.078, 6.808, 0.776], [1.108, 1.391, 3.915], [11.13, 9.545, 0.829], [1.808, 9.281, 10.954], [8.681, 9.826, 2.22], [7.503, 2.734, 6.896], [4.782, 2.813, 6.998], [3.562, 4.831, 6.024], [11.367, 5.564, 0.513], [10.487, 5.111, 2.994], [3.586, 6.646, 3.805], [5.985, 5.479, 3.175], [11.251, 2.773, 8.762], [7.988, 7.707, 5.81], [5.91, 4.973, 7.806], [6.31, 7.83, 8.184], [6.028, 3.304, 4.723], [10.204, 2.591, 4.272], [5.663, 7.055, 5.625], [10.796, 0.453, 5.695], [8.186, 4.757, 4.671], [2.514, 5.147, 0.724], [1.716, 2.26, 6.683], [11.36, 7.274, 8.015], [4.663, 9.474, 10.482], [1.507, 0.26, 9.644], [1.516, 2.783, 11.177], [9.434, 7.762, 10.605], [5.703, 10.645, 1.467], [10.552, 10.925, 8.073], [6.032, 0.902, 5.721], [9.085, 10.659, 10.754], [3.773, 0.599, 3.081], [3.825, 10.949, 8.367], [1.197, 10.302, 6.618], [3.36, 3.173, 9.163], [10.372, 0.194, 3.146], [6.852, 6.464, 10.241], [4.233, 8.861, 2.509], [10.544, 1.338, 11.27]], "Si": [[7.702, 4.005, 0.958], [6.901, 4.279, 3.758], [11.105, 10.614, 6.565], [10.155, 5.779, 1.56], [8.83, 11.294, 2.875], [11.04, 1.179, 4.253], [6.692, 8.229, 4.98], [5.658, 5.797, 11.099], [6.116, 2.48, 6.134], [1.209, 9.1, 0.967], [7.092, 11.187, 5.546], [1.372, 6.208, 0.309]]}}, "run_times": ["melt and quench on the learned potential PET-MAD-S 1.6 (with VASP's single points, to correct its pressure), 6 runs (97 to 104 atoms): 6,384 to 11,569 s each on 4 vCPUs (AMD EPYC).", "r²SCAN+rVV10 relaxation in VASP, 6 runs (97 to 104 atoms): 627 to 2,889 s each on 16 vCPUs (AMD EPYC, Intel Xeon).", "r²SCAN response to a field in VASP, with no result: 6,718 s on 16 vCPUs (Intel Xeon).", "r²SCAN+rVV10 elastic constants in VASP, 6 runs (97 to 104 atoms): 944 to 1,423 s each on 16 vCPUs (AMD EPYC, Intel Xeon).", "HSE06 levels in VASP, 4 runs (97 to 104 atoms): 254 to 413 s each on 16 vCPUs (AMD EPYC, Intel Xeon).", "r²SCAN optical spectrum in VASP, 4 runs (97 to 104 atoms): 914 to 1,332 s each on 16 vCPUs (AMD EPYC).", "r²SCAN response to a field in VASP, 3 runs (97 to 104 atoms): 3,254 to 6,627 s each on 16 vCPUs (AMD EPYC).", "r²SCAN response to a field in VASP (again, by damped steps, as the Born charges had missed their sum rule), 2 runs (97 to 100 atoms): 4,919 to 4,959 s each on 16 vCPUs (AMD EPYC).", "r²SCAN+rVV10 force constants in VASP, 3 runs (97 to 104 atoms): 721 to 1,517 s each on 16 vCPUs (AMD EPYC, Intel Xeon)."]}